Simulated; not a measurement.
{"series": "Co(acac)2* → Co(acac)* + acac* (acac is acetylacetonate, C5H7O2) on CoSi₂(111)", "what_changes": "the layer that covers the face", "about": "These values are gathered from the members' own records, and the series may have further members that aren't given here. A pair of members is compared in the methods that have both. The methods disagree on it if two put it in opposite orders, each by more than any stated margin, and it's otherwise too close to tell if one is within that margin. Signs are counted likewise. A percentage is null where the mean size is within the margin. Agreement between methods doesn't show that they're right.", "quantities": [{"quantity": "the top above the free molecule, in eV", "methods_and_checks": ["Plane-wave PAW DFT. rev-vdW-DF2 made the structures and vibrations, from starts that learned potentials proposed, and r²SCAN+rVV10, optB88-vdW and RPBE are single points on those structures. optB88-vdW is close kin to rev-vdW-DF2, so their agreement shows little. RPBE has no dispersion, so it binds large fragments too weakly, to the slab and to each other. A star marks what is adsorbed. Energies are electronic, with no zero-point energy unless they say so. PET-MAD ran with D3 dispersion. A covered cell keeps its whole layer, and no barrier to getting through that is counted. Against 15 barriers of small molecules on Ru, Rh, Ir and NiAl, derived from measurements (three are those of functionals that match molecular beams, one of them RPBE), the mean absolute error was 0.41 eV (46% of the mean size) in rev-vdW-DF2, 0.50 (55%) in r²SCAN+rVV10, 0.35 (39%) in optB88-vdW and 0.16 (18%) in RPBE. On average rev-vdW-DF2 put the 7 from the gas 0.56 eV (77%) too low, the 5 splittings on the surface 0.29 eV (31%) too low and the 3 recombinations 0.28 eV (22%) too high. In rev-vdW-DF2, 29 differences between them of over 0.2 eV (0.87 on average) were 58% off, and 86% had the right sign. So rev-vdW-DF2 missed our pass mark (0.2 eV and 25%, with differences under 50% off and 85% right in sign). RPBE met it. Trends between faces are barely tested. No measured case had a halogen, a precursor or a large ligand, or was on Mo or a silicide. That check is of clean faces. Among spectators only two values were checked, water's binding among O on Ru and CO's barrier to burning among O on Rh (with 0.44 of a layer, against the measured 0.5), and the mean absolute error was 0.18 eV (20% of the mean size) in rev-vdW-DF2, 0.33 (37%) in r²SCAN+rVV10, 0.18 (21%) in optB88-vdW and 0.27 (30%) in RPBE. These are too few for a pass."], "members": [{"member": "none", "r²SCAN+rVV10": -1.63, "RPBE": 1.03}, {"member": "N(CH3)2*, 4 in the cell, or 2.7 a nm²", "rev-vdW-DF2": -1.37, "r²SCAN+rVV10": -1.52, "optB88-vdW": -1.72, "RPBE": 0.96}, {"member": "acac*, 4 in the cell, or 2.7 a nm² (acac is acetylacetonate, C5H7O2)", "note": "Its own record lists doubts. ", "rev-vdW-DF2": 0.71, "r²SCAN+rVV10": 0.72, "optB88-vdW": 0.55, "RPBE": 4.24}, {"member": "CH3*, 6 in the cell, or 4.0 a nm²", "note": "The reactants are still whole on both sides of this saddle, so it only changes how they're bound. Its own record lists doubts.", "r²SCAN+rVV10": -2.07, "optB88-vdW": -1.23, "RPBE": 1.67}, {"member": "I*, 7 in the cell, or 4.7 a nm²", "note": "Its own record lists doubts.", "rev-vdW-DF2": -0.74, "r²SCAN+rVV10": -1.05, "optB88-vdW": -1.02, "RPBE": 1.94}, {"member": "Co*, 9 in the cell, or 6.1 a nm²", "note": "Its own record lists doubts.", "rev-vdW-DF2": -2.33, "r²SCAN+rVV10": -2.82, "optB88-vdW": -2.42, "RPBE": 0.29}, {"member": "H*, 12 in the cell, or 8.1 a nm²", "note": "Its own record lists doubts. ", "r²SCAN+rVV10": -1.25, "optB88-vdW": -1.49, "RPBE": 1.2}, {"member": "Si*, 24 in the cell, or 16.1 a nm²", "note": "Its own record lists doubts.", "r²SCAN+rVV10": -1.17, "optB88-vdW": -1.21, "RPBE": 1.02}]}]}